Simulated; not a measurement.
{"reaction": "Zn(OiPr)2 → Zn(OiPr) + OiPr", "what": "Loss of OiPr from diisopropoxozinc as a radical, in the gas", "ligands": {"OiPr": "isopropoxo"}, "about": "Each species is calculated as one uncharged molecule in vacuum, in its lowest form found, whatever its form in a real solid, liquid or vapour. Molecules are chosen to fill series, and some have never been made.", "series": ["Loss of OiPr from M(OiPr)2 as a radical, in the gas", "Loss of X from Zn(OiPr)X as a radical, in the gas", "Loss of X from ZnX2 as a radical, in the gas", "Loss of OiPr from Zn(OiPr)Z as a radical, in the gas"], "method": {"program": "The DFT code, in Gaussian basis sets, with all electrons and scalar relativity (X2C).", "structures": "Shapes, conformers and spins were searched with the learned potential OrbMol-v2. The lowest few of each spin were then relaxed in PBE0-D3(BJ), which also gave the harmonic vibrations. That used x2c-TZVPPall on C and H, and the energies' basis on other atoms.", "energies": "Single points on those structures, each with a search for lower electronic states, in x2c-TZVPPall (quadruple zeta from K on) with added diffuse functions, and with no counterpoise correction. Open shells are unrestricted, and so is a singlet where that lowers it. Each species has the spin that is lowest in ωB97M-V, which is the main method. ωB97M(2) is a double hybrid.", "CCSD(T)": "On restricted Hartree–Fock orbitals, in x2c-TZVPPall, plus MP2's change on going to x2c-QZVPPall with added diffuse functions. Hf to Hg instead have cc-pwCVTZ-PP and cc-pwCVQZ-PP, with core potentials. The valence is correlated, with any shells just under it, and the rest is frozen. It isn't extrapolated to a complete basis.", "thermal_terms": "An ideal gas at 1 bar, of rigid rotors with PBE0-D3(BJ)'s unscaled harmonic vibrations. The entropy of modes under about 100 cm⁻¹ is damped by Grimme's formula. Only one conformer counts, so entropies and free energies of floppy molecules are rough. All the methods share these terms, and the spin–orbit shift.", "charges_and_bond_orders": "Intrinsic charges and spin populations come from the DFT code's own form of intrinsic atomic orbitals, and bond orders are Wiberg–Mayer indices in similar orbitals.", "spin_orbit_coupling": "Only degenerate radicals' first-order lowering is counted, from their PBE0 orbitals, or for a free atom from the DFT code's built-in PBE atom."}, "check_against_measurements": "This reaction counts as unchecked, as the check had too few cases like it. On 36 measured main-group bond enthalpies (nearly all to H, halogens or alkyls, and none of them to Ga or In), ωB97M-V is off by a mean of 10 kJ/mol (3.1%), and passes the marks that were set beforehand.", "check_of_the_search": "Of 139 random reactions that were searched again, with 2.5 times the effort and other random starts, 0 of 263 species and 2 of 32 saddles came out over 4 kJ/mol lower. The largest fall in a barrier was 41 kJ/mol (13%). The reaction enthalpies moved by a mean of 0.1 kJ/mol (0.04%). That leaves out 1 whose repeat hadn't ended.", "products_less_reactants": {"enthalpy_at_298_K_kJ_per_mol": {"ωB97M-V": 355.6, "PBE0-D3(BJ)": 338.3, "r²SCAN-D4": 338.3, "ωB97M(2)": 364.7, "CCSD(T)": 378.0}, "agreement": "The 5 values agree on its sign. They span 40 kJ/mol, or 11% of ωB97M-V's.", "its_parts_kJ_per_mol": {"ωB97M-V electronic energy": 366.1, "spin–orbit shift": 0.0, "PBE0-D3(BJ) zero-point energy": -10.7, "heating to 298 K": 0.3}, "PBE0-D3(BJ)_entropy_at_298_K_J_per_mol_K": 184, "ωB97M-V_Gibbs_energy_at_1_bar_kJ_per_mol": {"298 K": 301, "500 K": 260, "700 K": 220}, "D3(BJ)_dispersion's_part_of_PBE0's_value_kJ_per_mol": 9.8}, "the_broken_bond_in_PBE0-D3(BJ)": {"ligand": "OiPr", "distances_Å": {"Zn–O": 1.759}, "bond_order": 0.48, "relaxed_force_constant_N_per_m": 352, "ligand's_intrinsic_charge_e": -0.7, "ligand's_Bader_charge_e": -0.6, "electronic_energy_to_part_the_unrelaxed_fragments_kJ_per_mol": 357, "their_relaxation_afterwards_kJ_per_mol": {"the rest": -4, "the ligand": -4}}, "ceilings_on_the_rate": {"method": "A rough ceiling, as no path was searched: the equilibrium constant, times the rate at which the two products would rejoin if every collision of hard spheres 5 Å across did so, and at most kT/h. A barrier to rejoining, a change of spin or the need to line up makes the real rate lower, perhaps by powers of ten. It's the forward rate alone, in the high-pressure limit, so a small molecule at a reactor's pressure can be far slower, and a surface far faster. The rates aren't checked against measurements, and an error of 10 kJ/mol changes one 8-fold at 300 °C. The methods share their entropies, whose error can be tenfold too, and isn't in the spread.", "200 °C": {"log10_of_the_rate_per_s": {"ωB97M-V": -19.6, "PBE0-D3(BJ)": -17.7, "r²SCAN-D4": -17.6, "ωB97M(2)": -20.6, "CCSD(T)": -22.0}, "spread_across_methods_in_powers_of_ten": 4.4, "in_ωB97M-V": {"set_by": "the products' parting", "ΔH_kJ_per_mol": 354, "log10_of_the_prefactor_of_exp(−ΔH/RT)_per_s": 19.5}}, "300 °C": {"log10_of_the_rate_per_s": {"ωB97M-V": -12.7, "PBE0-D3(BJ)": -11.1, "r²SCAN-D4": -11.1, "ωB97M(2)": -13.5, "CCSD(T)": -14.7}, "spread_across_methods_in_powers_of_ten": 3.6, "in_ωB97M-V": {"set_by": "the products' parting", "ΔH_kJ_per_mol": 353, "log10_of_the_prefactor_of_exp(−ΔH/RT)_per_s": 19.5}}, "400 °C": {"log10_of_the_rate_per_s": {"ωB97M-V": -7.8, "PBE0-D3(BJ)": -6.5, "r²SCAN-D4": -6.5, "ωB97M(2)": -8.5, "CCSD(T)": -9.5}, "spread_across_methods_in_powers_of_ten": 3.1, "in_ωB97M-V": {"set_by": "the products' parting", "ΔH_kJ_per_mol": 352, "log10_of_the_prefactor_of_exp(−ΔH/RT)_per_s": 19.5}}}, "species": [{"species": "Zn(OiPr)2", "name": "diisopropoxozinc", "formula": "C6H14O2Zn", "spin": "singlet", "starts_relaxed": {"by the learned potential": 36, "by DFT, until clearly higher": 3}, "in_PBE0-D3(BJ)": {"bonds_to_the_centre": [{"ligand": "OiPr", "count": 2, "distances_Å": {"Zn–O": 1.759}, "bond_order": 0.48, "relaxed_force_constant_N_per_m": 352, "ligand's_intrinsic_charge_e": -0.7}], "angles_degrees": {"O–Zn–O": [174]}, "centre's_charge_e": {"intrinsic": 1.4, "Bader": 1.21}, "dipole_moment_D": 1.53, "highest_filled_level_eV": -7.41, "orbital_gap_eV": 6.8, "zero_point_energy_kJ_per_mol": 513.1, "entropy_at_298_K_J_per_mol_K": 463, "strongest_harmonic_infrared_bands_[cm⁻¹,km/mol]": [[1010, 136], [1193, 232], [3023, 99], [3103, 161], [3133, 79]], "atoms_Å": "Zn 0.000 0.000 0.000; C 0.075 -2.822 -1.668; C 0.596 -1.517 -2.243; C -0.447 -0.834 -3.109; O 1.068 -0.661 -1.232; H 0.833 -3.289 -1.038; H -0.816 -2.637 -1.056; H -0.205 -3.525 -2.456; H 1.469 -1.743 -2.871; H -1.348 -0.623 -2.521; H -0.061 0.110 -3.497; H -0.743 -1.462 -3.953; C -0.759 3.013 1.053; C -1.665 1.815 1.273; C -2.742 1.727 0.208; O -0.926 0.621 1.361; H 0.017 3.049 1.818; H -0.272 2.945 0.072; H -1.319 3.951 1.080; H -2.156 1.932 2.249; H -3.370 0.850 0.372; H -3.379 2.614 0.205; H -2.286 1.644 -0.786"}}, {"species": "Zn(OiPr)", "name": "isopropoxozinc", "formula": "C3H7OZn", "spin": "doublet", "⟨S²⟩_in_ωB97M-V": 0.754, "starts_relaxed": {"by the learned potential": 24, "by DFT, until clearly higher": 2}, "in_PBE0-D3(BJ)": {"bonds_to_the_centre": [{"ligand": "OiPr", "count": 1, "distances_Å": {"Zn–O": 1.825}, "bond_order": 0.49, "relaxed_force_constant_N_per_m": 228, "ligand's_intrinsic_charge_e": -0.74}], "centre's_charge_e": {"intrinsic": 0.74, "Bader": 0.58}, "centre's_intrinsic_spin_population": 0.74, "dipole_moment_D": 1.23, "highest_filled_level_eV": -6.05, "orbital_gap_eV": 3.05, "zero_point_energy_kJ_per_mol": 254.3, "entropy_at_298_K_J_per_mol_K": 348, "strongest_harmonic_infrared_bands_[cm⁻¹,km/mol]": [[1001, 43], [1194, 81], [1339, 42], [3103, 77], [3132, 41]], "atoms_Å": "Zn 0.000 0.000 0.000; C -1.470 -2.807 -1.050; C -0.114 -2.365 -1.573; C 1.021 -3.063 -0.843; O 0.027 -0.971 -1.545; H -1.553 -2.578 0.019; H -1.617 -3.882 -1.173; H -2.269 -2.283 -1.575; H -0.054 -2.645 -2.636; H 0.967 -4.148 -0.959; H 1.985 -2.720 -1.222; H 0.974 -2.838 0.229"}}, {"species": "OiPr", "name": "isopropoxyl radical", "formula": "C3H7O", "smiles": "CC(C)[O]", "spin": "doublet", "⟨S²⟩_in_ωB97M-V": 0.754}], "run_times": ["search over shapes, conformers and spins, with the learned potential OrbMol-v2, 3 runs (11 to 23 atoms): 14 to 160 s each on 4 vCPUs (AMD EPYC).", "PBE0-D3(BJ) relaxations and vibrations, in the DFT code (23 atoms): 358 s on 8 vCPUs (AMD EPYC).", "single points in four functionals, with PBE0's charges and bond orders, in the DFT code (23 atoms): 170 s on 8 vCPUs (AMD EPYC).", "PBE0-D3(BJ) relaxations and vibrations, in the DFT code, 2 runs (11 to 12 atoms): 35 to 147 s each on 4 vCPUs (AMD EPYC).", "single points in four functionals, with PBE0's charges and bond orders, in the DFT code, 2 runs (11 to 12 atoms): 49 to 75 s each on 4 vCPUs (AMD EPYC).", "CCSD(T) in a triple-zeta basis, and MP2 in a quadruple-zeta one, in the DFT code (23 atoms): 34 s on one H200.", "CCSD(T) in a triple-zeta basis, and MP2 in a quadruple-zeta one, in the DFT code (12 atoms): 418 s on 16 vCPUs (Intel Xeon).", "CCSD(T) in a triple-zeta basis, and MP2 in a quadruple-zeta one, in the DFT code (11 atoms): 95 s on 8 vCPUs (AMD EPYC).", "PBE0-D3(BJ) single points of the two unrelaxed fragments, in the DFT code (12 atoms): 11 s on 8 vCPUs (AMD EPYC)."]}